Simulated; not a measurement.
{"formula": "Mn3PdPt12", "space_group": "P4/mmm", "property": "altermagnetism and spin splitting", "method": {"name": "r²SCAN", "program": "dft", "known_error": "Its classing of a given order agreed with a second analysis for all 137 antiferromagnets in our tests, so it is as sure as the calculated order and structure."}, "notes": ["The values leave out spin–orbit coupling.", "The remaining notes are on the crystal's structure and ground state.", "r²SCAN can give a metal moments that are too large, or that the real one lacks, and can choose the wrong order."], "structure": {"cell": {"a": 3.91, "c": 15.707}, "sites": [["Mn", "1a", 0, 0, 0], ["Mn", "2g", 0, 0, 0.2491], ["Pd", "1b", 0, 0, 0.5], ["Pt", "1c", 0.5, 0.5, 0], ["Pt", "1d", 0.5, 0.5, 0.5], ["Pt", "2h", 0.5, 0.5, 0.2488], ["Pt", "4i", 0, 0.5, 0.1245], ["Pt", "4i", 0, 0.5, 0.3723]], "relaxed_in": "r²SCAN", "starting_structure": "a calculated one from the Alexandria database"}, "values": {"is_altermagnet": false, "largest_spin_moment_within_a_sphere_μB": 4.1}, "ground_state": {"method": "r²SCAN", "program": "dft", "energy_above_hull_meV_per_atom": 0, "magnetic_order": "antiferromagnetic"}, "notes_on_the_results": {"notes": ["In the calculated order, spins are parallel out to 7.82 Å, and opposed in all of the Mn2–Mn2 pairs at 7.88 Å and in none of the Mn1–Mn1 pairs at 8.74 Å. An element's sites are numbered as they come in the structure. The real crystal's pattern can be another.", "It isn't an altermagnet, since a translation takes one spin's atoms to the other's, which makes the two spins' bands the same at every k-point. None of the orders that were searched is one."]}}